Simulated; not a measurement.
{"formula": "Sr2CaO3", "space_group": "Fddd", "property": "spin–orbit splittings at the band edges", "method": {"name": "r²SCAN with spin–orbit coupling", "program": "dft", "known_error": "In our tests on 11 semiconductors with no atom heavier than tellurium, r²SCAN's split-off energies were typically 5% under the measured ones (in Carrier and Wei, arXiv:cond-mat/0403409), while its gaps are usually too narrow, and its spin splittings have had only one test against measurement (Sakano et al., arXiv:1205.3005)."}, "notes": ["The bands, and so the gap, were made self-consistent with spin–orbit coupling, with no atom moved.", "The crystal has an inversion, which with time reversal keeps every level twofold, so no band's spins are split.", "Coordinates of k are in the reciprocal axes of the conventional cell.", "The remaining notes are on the crystal's structure and ground state.", "The gap in r²SCAN is typically 20 to 30% too narrow, by our tests."], "caution": "Some of these results are doubtful; see the notes after them.", "structure": {"origin_choice": 2, "cell": {"a": 7.134, "b": 10.085, "c": 21.387}, "sites": [["Sr", "16g", 0.125, 0.125, 0.041], ["Sr", "16g", 0.125, 0.125, 0.3761], ["Ca", "16g", 0.125, 0.125, 0.5419], ["O", "16e", 0.386, 0.125, 0.125], ["O", "32h", 0.1197, 0.3693, 0.7109]], "relaxed_in": "r²SCAN", "starting_structure": "a calculated one from the Alexandria database"}, "values": {"r²SCAN_gap_without_the_coupling_eV": 3.87, "r²SCAN_gap_with_the_coupling_eV": 3.85, "valence_top_at": "Γ", "conduction_bottom_at": "zone-boundary point k = (0, 1, 0)", "valence_spin_splitting_meV": 0, "valence_spin_splitting_coefficient_α_eV_Å": 0, "conduction_spin_splitting_meV": 0, "conduction_spin_splitting_coefficient_α_eV_Å": 0}, "ground_state": {"method": "r²SCAN", "program": "dft", "energy_above_hull_meV_per_atom": 26, "magnetic_order": "none"}, "notes_on_the_results": {"notes": ["Without the coupling, the valence edge at Γ has three levels within 13 meV. With it, the second pair of levels there lies 7.6 meV lower than the first, and the third 60 meV lower. The closest fit to one threefold level has a split-off energy of 55 meV. That doesn't count as a value, since without the coupling another level lies only 148 meV beyond them, and may be among those pairs.", "Without the coupling, the conduction edge isn't a threefold level that lies clear of the other bands, so it gets no split-off energy."]}, "run_times": {"this_property": ["r²SCAN+SOC single point with band energies (24 atoms, 32 k-points, with a search for the band edges over many further k-points): 49 s on 16 vCPUs (AMD EPYC)."]}}